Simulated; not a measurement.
{"formula": "Zr5Sn3", "space_group": "P6_3/mcm", "property": "relaxed structure and ground state", "method": {"name": "PBE0", "program": "dft", "in_general": "The crystal is relaxed with density functional theory in a plane-wave PAW code, using PBE0, a hybrid functional with a quarter of exact exchange, with spin. DFT starts from a learned potential's guess (PET-MAD or PET-OMat) where that lies near the starting structure, and from the starting structure too where the guess goes far. A few collinear magnetic orders are tried wherever a moment survives, and the relaxation keeps the starting symmetry unless such an order lowers it. All this is at 0 K, for perfectly ordered crystals, without zero-point energy, spin–orbit coupling, a Hubbard U or long-range dispersion forces. Here r²SCAN relaxes each crystal first and searches its magnetic orders. PBE0 then relaxes it again on a coarser k-mesh, and its energy is corrected to the usual mesh by the change that r²SCAN shows between the two. In HSE06, where we tested it, that leaves an error of about 2 meV per atom in an insulator, and up to 20 in a metal. Where both functionals give a crystal no moments and a gap of over 0.15 eV, and r²SCAN shows that the coarser mesh displaces its structure, that is corrected in the same way."}, "notes": ["PBE0 began from r²SCAN's result, and ran on a coarser k-mesh. Its energy is corrected to the usual mesh by the change that r²SCAN shows between the two, which in a metal leaves it uncertain by 5 to 20 meV per atom."], "structure": {"cell": {"a": 8.49, "c": 5.766}, "sites": [["Zr", "4d", "1/3", "2/3", 0], ["Zr", "6g", 0.2487, 0, 0.25], ["Sn", "6g", 0.6085, 0, 0.25]], "relaxed_in": "PBE0", "starting_structure": "a calculated one from the Materials Project", "before_relaxation": {"space_group": "P6_3/mcm", "cell": {"a": 8.524, "c": 5.798}, "sites": [["Zr", "4d", "1/3", "2/3", 0], ["Zr", "6g", 0.2493, 0, 0.25], ["Sn", "6g", 0.6092, 0, 0.25]]}}, "values": {"volume_Å3_per_atom": 22.5, "density_g_per_cm3": 7.49, "formation_energy_eV_per_atom": -0.682, "band_gap_eV": 0.0, "magnetic_order": "none"}, "notes_on_the_results": {"notes": ["Relaxed Zr₅Sn₃: space group P6_3/mcm, 16 atoms in the primitive cell, 22.50 Å³ per atom, 7.49 g/cm³", "Neighbours: Zr1 has 8 Zr (2 at 2.88 and 6 at 3.55 Å) and 6 Sn at 2.99 Å. Zr2 has 5 Sn (2 at 2.91, 1 at 3.05 and 2 at 3.13 Å) and 10 Zr (4 at 3.55, 4 at 3.57 and 2 at 3.66 Å). Sn has 9 Zr at 2.91 to 3.13 Å and 2 Sn at 3.42 Å.", "Formation energy: −0.682 eV per atom, from hcp Zr (space group P6_3/mmc) and grey Sn (space group Fd-3m).", "Magnetism: no moments. No lower state with moments came from a search in r²SCAN.", "r²SCAN had relaxed the crystal to 22.78 Å³ per atom.", "Band gap (PBE0): none, so it is a metal."]}, "run_times": {"this_calculation": ["r²SCAN single point, 11 runs (16 atoms): from 10 s (45 k-points) to 2.1 min (96 k-points, spin-polarised, light settings) on 4 vCPUs, summing to 6.5 min.", "r²SCAN single point, 3 runs (16 atoms, 96 k-points, spin-polarised, light settings): 30 to 67 s each on 16 vCPUs (AMD EPYC), summing to 2.2 min.", "r²SCAN relaxation (16 atoms, 175 k-points, 5 steps): 8 s on 16 vCPUs (AMD EPYC).", "PBE0 relaxation (16 atoms, 45 k-points, 4 steps): 4.8 min on 16 vCPUs (AMD EPYC).", "Together these used 2.3 vCPU-hours."]}}